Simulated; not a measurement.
{"film": "amorphous In₂O₃", "defect": "one N in place of an O", "method": "Plane-wave PAW DFT in our DFT code, at the one k-point (¼, ¼, ¼) and at the film's own fixed lattice. r²SCAN found the structures, with the middle of a smooth cutoff at 330 eV in the searches and then at 540 eV. HSE06, DD-PBE0 and HISS are single points at those structures, at 510 eV. DD-PBE0 has 1/ε∞ = 0.243 of exact exchange, by the film's calculated ε∞, and HISS is a double range-separated hybrid. An even number of electrons was relaxed without spin, and then tested for a lower magnetic state in r²SCAN, but not in the hybrids. \"HSE06, relaxed\" is no single point, but has each structure converged again in HSE06. At each charge DFT relaxed starting structures about the site. Where a first round of those gave a form of the wanted sort, with an even number of electrons, a learned potential proposed more. The lowest form of that sort was taken, which needn't be the lowest in the cell. Where hops were searched, it then settled, step by step, into any lower minimum that it reaches with its charge kept, either over less than 0.2 eV or, if that minimum is no hop away, by a way no higher than its lowest hop. The film wasn't annealed about it. At −1 it's the ion N³⁻ at the chosen O's site, or within 2.5 Å of it. At 0 that N has one hole, and at +1 it's bonded to a neighbouring O, wherever the two then lie. A lone N with two holes, or one that is bonded to several O, wasn't searched. A single hole counts as trapped if two atoms have at least 0.45 of its spin in r²SCAN, by Hirshfeld's moments. r²SCAN tends to spread a hole, and to distort the film too little about it. It may find none where a hybrid would, and the hybrids' single points may bind one too weakly. That, or a missed form, would make the correlation energy U too low. A formation energy has the Fermi level at the same method's conduction edge, counts N from ½N₂ and O from ½O₂ at rest, and has Kumagai and Oba's correction for a charge's images. A level (q/q′) is the Fermi level at which those charges' lowest forms tie. Unless they say otherwise, levels are counted from the same method's conduction edge in the perfect cell, with its atoms at rest, so a positive one is in the band. The valence edge is that cell's highest filled level, and a level under it means that the holes would rather be in the band. Two charges' forms may lie at different places, and what is calculated from both then includes the energy of that move. A site that has no such form, as one that traps nothing, has no value. Two sites that lead to one form count once. Each quantity is over the sites that have it in all the methods shown, if there are at least four, and a method that lacks over a fifth of its sites isn't shown. Any groups are by the metals about the defect's anion, or for a level or a filling about the O that was taken out.", "film's_making": "The film is modelled by 7 cubic, periodic and stoichiometric cells of 180 atoms, with no surface and no hydrogen of their own. A learned potential cooled each from a melt, at 30 K/ps from 1,900 to 700 K, at no pressure. Most compositions were cooled more slowly, but those like this one then tend to crystallise. 5 more of this film's cells were dropped for beginning to crystallise. r²SCAN relaxed the cells to zero pressure, though a cube keeps a shear stress of about 1 GPa, and aged them: it put a vacancy (neutral, and +2) or a proton at each O, or a hydride beside each metal atom, relaxed, undid that and relaxed again, and kept any form that was over 0.04 eV lower with no O–O or metal–metal bond. A wider search can still find lower ones. A sputtered or ALD film isn't made so, and its structure may differ.", "known_errors": {"levels": "At 30 sites of ten such defects in three compositions, r²SCAN's search was repeated with up to twice the starts and other random shakes. Of their 55 forms, 51 kept their energy within 0.05 eV. The other four differed by 0.3 to 0.5 eV (20 to 35% of r²SCAN's mean gap), two each way, so a search can miss a lower form. In cells four times as large, relaxed again in r²SCAN at the lower cutoff and with no new search, 55 formation energies moved by 0.13 eV, and 39 levels by 0.12 (root mean squares; both about 9% of that gap). Those of charged added O, of two holes and of two trapped electrons moved by up to 0.5. At the same structures, 16 r²SCAN levels differed in VASP by 0.04 eV, and 47 formation energies by 0.08 (root mean squares; 3 and 6% of that gap). From each method's conduction edge, 27 two-electron levels of added O, and of N, F or Cl in an O's place, lay on average 0.60 eV higher in r²SCAN than in the RPA with G₀W₀'s edge, and 0.42 higher in HSE06 (20 and 14% of G₀W₀'s gap). DD-PBE0's and HISS's differed from the RPA's by 2 and 4% of it (root mean squares)."}, "lab_check": {"levels": "No energy or level of this defect in an amorphous film was compared with a measurement, so those and their trends with composition are unchecked. In crystals, the enthalpies of making Zn₃N₂, GaN and InN from their metals' oxides and N₂, with O₂ given off, were compared with measured ones, at 298 K and with r²SCAN's harmonic modes. HSE06's were 8% too low (0.39 eV for each N; a root mean square), which misses our bar of 0.2 eV, DD-PBE0's 8%, r²SCAN's 6% and HISS's 3%. HSE06's changes between metals were off by 22% of the measured changes, within our bar of 50%. In crystalline ZnO, the (0/−1) level's depth under the conduction edge was compared with a measured optical threshold. HSE06's was 45% too shallow (0.95 eV), which misses our bar of 0.3 eV, r²SCAN's 72%, DD-PBE0's 30% and HISS's 27%, though a threshold can overstate a level's depth. There HSE06 puts most of the neutral form's hole on N, as is observed. The level's change between oxides is unchecked. HSE06's gap of amorphous InGaZnO₄ is 21% under measured ones, and DD-PBE0's and HISS's are 8 to 9% over."}, "density_g/cm³": 6.77, "sites": "14 in 7 cells, each an O that was chosen at random, apart from its cell's others", "of_which_are_in_a_lower_form_of_their_cell,_to_which_the_defect_led,_and_needn't_be_typical": 1, "mean_gap_eV": {"r²SCAN": 1.05, "HSE06": 2.0, "DD-PBE0": 2.62, "HISS": 2.93, "HSE06, relaxed": 2.08}, "sites_with_a_form_from_r²SCAN's_search,_by_charge": {"+1": 14, "0": 14, "−1": 14}, "sites_with_both_even_charges,_by_the_stablest_at_the_conduction_edge": {"r²SCAN": {"−1": 6, "+1": 5, "0": 3}, "HSE06": {"−1": 9, "0": 3, "+1": 2}, "DD-PBE0": {"−1": 13, "0": 1}, "HISS": {"−1": 12, "0": 2}, "HSE06, relaxed": {"−1": 9, "0": 3, "+1": 1}}, "the level (+1/−1) from the conduction edge, in eV": {"sites": 13, "mean": {"r²SCAN": -0.15, "HSE06": -0.29, "DD-PBE0": -0.56, "HISS": -0.73, "HSE06, relaxed": -0.32}, "standard_deviation": {"r²SCAN": 0.24, "HSE06": 0.23, "DD-PBE0": 0.24, "HISS": 0.24, "HSE06, relaxed": 0.23}, "least": {"r²SCAN": -0.51, "HSE06": -0.64, "DD-PBE0": -0.92, "HISS": -1.08, "HSE06, relaxed": -0.67}, "most": {"r²SCAN": 0.29, "HSE06": 0.2, "DD-PBE0": -0.07, "HISS": -0.22, "HSE06, relaxed": 0.12}, "HSE06's_mean_by_the_metals": {"In3": "-0.21 at 4 sites", "In4": "-0.32 at 9 sites"}}, "the level (+1/0) from the conduction edge, in eV": {"sites": 13, "mean": {"r²SCAN": -0.15, "HSE06": -0.16, "DD-PBE0": -0.44, "HISS": -0.75, "HSE06, relaxed": -0.19}, "standard_deviation": {"r²SCAN": 0.41, "HSE06": 0.41, "DD-PBE0": 0.41, "HISS": 0.42, "HSE06, relaxed": 0.41}, "least": {"r²SCAN": -0.92, "HSE06": -1.04, "DD-PBE0": -1.31, "HISS": -1.7, "HSE06, relaxed": -1.08}, "most": {"r²SCAN": 0.38, "HSE06": 0.26, "DD-PBE0": -0.02, "HISS": -0.36, "HSE06, relaxed": 0.22}, "HSE06's_mean_by_the_metals": {"In3": "-0.31 at 5 sites", "In4": "-0.07 at 8 sites"}}, "the level (0/−1) from the conduction edge, in eV": {"sites": 12, "mean": {"r²SCAN": -0.08, "HSE06": -0.34, "DD-PBE0": -0.62, "HISS": -0.64, "HSE06, relaxed": -0.39}, "standard_deviation": {"r²SCAN": 0.36, "HSE06": 0.42, "DD-PBE0": 0.42, "HISS": 0.5, "HSE06, relaxed": 0.41}, "least": {"r²SCAN": -0.72, "HSE06": -1.03, "DD-PBE0": -1.31, "HISS": -1.37, "HSE06, relaxed": -1.09}, "most": {"r²SCAN": 0.45, "HSE06": 0.34, "DD-PBE0": 0.07, "HISS": 0.19, "HSE06, relaxed": 0.28}, "HSE06's_mean_by_the_metals": {"In3": "0.04 at 4 sites", "In4": "-0.53 at 8 sites"}}, "the level (+1/−1) over the valence edge, in eV": {"sites": 13, "mean": {"r²SCAN": 0.9, "HSE06": 1.72, "DD-PBE0": 2.06, "HISS": 2.21, "HSE06, relaxed": 1.76}, "standard_deviation": {"r²SCAN": 0.28, "HSE06": 0.27, "DD-PBE0": 0.27, "HISS": 0.26, "HSE06, relaxed": 0.26}, "least": {"r²SCAN": 0.54, "HSE06": 1.37, "DD-PBE0": 1.71, "HISS": 1.81, "HSE06, relaxed": 1.45}, "most": {"r²SCAN": 1.39, "HSE06": 2.19, "DD-PBE0": 2.53, "HISS": 2.67, "HSE06, relaxed": 2.18}, "HSE06's_mean_by_the_metals": {"In3": "1.85 at 4 sites", "In4": "1.66 at 9 sites"}}, "the level (+1/0) over the valence edge, in eV": {"sites": 13, "mean": {"r²SCAN": 0.91, "HSE06": 1.85, "DD-PBE0": 2.19, "HISS": 2.19, "HSE06, relaxed": 1.91}, "standard_deviation": {"r²SCAN": 0.44, "HSE06": 0.42, "DD-PBE0": 0.43, "HISS": 0.43, "HSE06, relaxed": 0.42}, "least": {"r²SCAN": 0.03, "HSE06": 0.88, "DD-PBE0": 1.22, "HISS": 1.15, "HSE06, relaxed": 0.94}, "most": {"r²SCAN": 1.56, "HSE06": 2.34, "DD-PBE0": 2.69, "HISS": 2.61, "HSE06, relaxed": 2.39}, "HSE06's_mean_by_the_metals": {"In3": "1.73 at 5 sites", "In4": "1.93 at 8 sites"}}, "the level (0/−1) over the valence edge, in eV": {"sites": 12, "mean": {"r²SCAN": 0.98, "HSE06": 1.67, "DD-PBE0": 2.02, "HISS": 2.31, "HSE06, relaxed": 1.7}, "standard_deviation": {"r²SCAN": 0.37, "HSE06": 0.43, "DD-PBE0": 0.43, "HISS": 0.5, "HSE06, relaxed": 0.41}, "least": {"r²SCAN": 0.33, "HSE06": 1.01, "DD-PBE0": 1.36, "HISS": 1.64, "HSE06, relaxed": 1.05}, "most": {"r²SCAN": 1.48, "HSE06": 2.26, "DD-PBE0": 2.6, "HISS": 3.05, "HSE06, relaxed": 2.3}, "HSE06's_mean_by_the_metals": {"In3": "2.09 at 4 sites", "In4": "1.46 at 8 sites"}}, "the correlation energy U, which is the second electron's level less the first's, in eV": {"sites": 12, "mean": {"r²SCAN": 0.11, "HSE06": -0.15, "DD-PBE0": -0.14, "HISS": 0.14, "HSE06, relaxed": -0.18}, "standard_deviation": {"r²SCAN": 0.59, "HSE06": 0.68, "DD-PBE0": 0.68, "HISS": 0.8, "HSE06, relaxed": 0.67}, "least": {"r²SCAN": -0.55, "HSE06": -0.78, "DD-PBE0": -0.79, "HISS": -0.72, "HSE06, relaxed": -0.84}, "most": {"r²SCAN": 1.36, "HSE06": 1.37, "DD-PBE0": 1.38, "HISS": 1.9, "HSE06, relaxed": 1.35}, "HSE06's_mean_by_the_metals": {"In3": "0.48 at 4 sites", "In4": "-0.47 at 8 sites"}}, "the formation energy at charge +1, in eV": {"sites": 14, "mean": {"r²SCAN": 4.86, "HSE06": 4.9, "DD-PBE0": 5.19, "HISS": 5.6, "HSE06, relaxed": 4.93}, "standard_deviation": {"r²SCAN": 0.47, "HSE06": 0.46, "DD-PBE0": 0.46, "HISS": 0.46, "HSE06, relaxed": 0.45}, "least": {"r²SCAN": 4.05, "HSE06": 4.1, "DD-PBE0": 4.38, "HISS": 4.76, "HSE06, relaxed": 4.17}, "most": {"r²SCAN": 5.49, "HSE06": 5.49, "DD-PBE0": 5.79, "HISS": 6.15, "HSE06, relaxed": 5.56}}, "the formation energy at charge 0, in eV": {"sites": 13, "mean": {"r²SCAN": 4.69, "HSE06": 4.72, "DD-PBE0": 4.73, "HISS": 4.81, "HSE06, relaxed": 4.72}, "standard_deviation": {"r²SCAN": 0.24, "HSE06": 0.28, "DD-PBE0": 0.28, "HISS": 0.33, "HSE06, relaxed": 0.27}, "least": {"r²SCAN": 4.36, "HSE06": 4.35, "DD-PBE0": 4.36, "HISS": 4.38, "HSE06, relaxed": 4.38}, "most": {"r²SCAN": 5.1, "HSE06": 5.18, "DD-PBE0": 5.19, "HISS": 5.37, "HSE06, relaxed": 5.17}, "HSE06's_mean_by_the_metals": {"In3": "4.55 at 8 sites", "In4": "4.99 at 5 sites"}}, "the formation energy at charge −1, in eV": {"sites": 13, "mean": {"r²SCAN": 4.63, "HSE06": 4.39, "DD-PBE0": 4.13, "HISS": 4.19, "HSE06, relaxed": 4.35}, "standard_deviation": {"r²SCAN": 0.24, "HSE06": 0.26, "DD-PBE0": 0.26, "HISS": 0.29, "HSE06, relaxed": 0.25}, "least": {"r²SCAN": 4.32, "HSE06": 4.07, "DD-PBE0": 3.8, "HISS": 3.83, "HSE06, relaxed": 4.0}, "most": {"r²SCAN": 4.99, "HSE06": 4.8, "DD-PBE0": 4.54, "HISS": 4.67, "HSE06, relaxed": 4.72}}, "the energy of filling the same site's vacancy from ½N₂, from charge 0 to −1, with electrons at the conduction edge, in eV": {"sites": 9, "mean": {"HSE06": 1.13, "DD-PBE0": 0.86, "HISS": 0.47}, "standard_deviation": {"r²SCAN": 0.36, "HSE06": 0.36, "DD-PBE0": 0.36, "HISS": 0.42}, "least": {"r²SCAN": 0.55, "HSE06": 0.4, "DD-PBE0": 0.13, "HISS": -0.43}, "most": {"r²SCAN": 1.61, "HSE06": 1.59, "DD-PBE0": 1.31, "HISS": 0.98}, "HSE06's_mean_by_the_metals": {"In3": "1.48 at 3 sites", "In4": "0.96 at 6 sites"}, "note": "Those that have it needn't be typical."}, "the energy of filling the same site's vacancy from ½N₂, from charge +2 to −1, with electrons at the conduction edge, in eV": {"sites": 9, "mean": {"r²SCAN": 2.47, "HSE06": 2.21, "DD-PBE0": 1.39, "HISS": 0.94, "HSE06, relaxed": 2.1}, "standard_deviation": {"r²SCAN": 0.72, "HSE06": 0.76, "DD-PBE0": 0.76, "HISS": 0.82, "HSE06, relaxed": 0.73}, "least": {"r²SCAN": 1.49, "HSE06": 1.11, "DD-PBE0": 0.28, "HISS": -0.25, "HSE06, relaxed": 0.98}, "most": {"r²SCAN": 3.79, "HSE06": 3.61, "DD-PBE0": 2.78, "HISS": 2.41, "HSE06, relaxed": 3.4}, "HSE06's_mean_by_the_metals": {"In3": "2.50 at 3 sites", "In4": "2.07 at 6 sites"}, "note": "Those that have it needn't be typical."}}